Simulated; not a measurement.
{"formula": "Y6AgGa2", "space_group": "Immm", "property": "orbital make-up of the electronic states", "method": {"name": "r²SCAN, with Löwdin's projections of the states", "program": "our DFT code", "known_error": "In our tests on 61 crystals, our DFT code and VASP agreed within 0.05 eV on a centre and 1 point on a share nine times in ten, but another choice of orbitals often changes a share by 10 to 60% of itself, and typically moves a centre by 0.1 eV, or by 0.3 for an early metal's d and 0.7 for a metal's p."}, "notes": ["Our DFT code projects the states on free atoms' orbitals, made orthogonal by Löwdin's method, and our own script averages over energy, so counts and shares are approximate.", "A shell's centre is the mean energy of the middle 80% of its filled states, over all its element's atoms, and its marks are the means around their 10% and 90% points. Its count includes its share of the bonds, so a formally empty shell has one too.", "Energies are from the Fermi level, and states are counted down to −12 eV, or −17 for Y 4d, Ga 4s and Ga 4p. A shell may have gaps between its marks, so its centre is a mean and needn't be a level. Weight in a distant band can pull a mark far out, and the centre too.", "Densities of states are of both spins, and are converged to about 5%, except beside narrow peaks and in dips. Those at the Fermi level are averaged over about 0.1 eV, so beside a steep edge they take in its tail.", "The rest of the states lies in shells that aren't named, such as most elements' outer s, or in no orbital, as between the atoms. Most metals' empty p shells aren't projected on, so their neighbours' counts and shares take in part of that weight.", "The d shell of Y is wide enough to take in part of the neighbours' states, so its weight in the filled states and at the Fermi level can be too high."], "structure": {"cell": {"a": 9.648, "b": 9.7, "c": 10.427}, "sites": [["Y", "8l", 0, 0.299, 0.3236], ["Y", "8m", 0.1948, 0, 0.2477], ["Y", "8n", 0.1795, 0.2743, 0], ["Ag", "2a", 0, 0, 0], ["Ag", "2c", 0.5, 0.5, 0], ["Ga", "4e", 0.3546, 0, 0], ["Ga", "4j", 0.5, 0, 0.3798]], "relaxed_in": "r²SCAN", "starting_structure": "a calculated one from the Alexandria database"}, "values": {"filled_shells": {"Y 4d": {"electrons_per_atom": 2.0, "centre_eV": -1.22, "lower_mark_eV": -4.1, "upper_mark_eV": -0.3}, "Ag 4d": {"electrons_per_atom": 9.7, "centre_eV": -4.83, "lower_mark_eV": -5.1, "upper_mark_eV": -4.5}, "Ga 4s": {"electrons_per_atom": 1.1, "centre_eV": -6.27, "lower_mark_eV": -7.6, "upper_mark_eV": -3.4}, "Ga 4p": {"electrons_per_atom": 2.6, "centre_eV": -1.67, "lower_mark_eV": -4.2, "upper_mark_eV": -0.4}}, "states_at_the_fermi_level_per_eV_per_atom": 0.54, "mean_states_per_eV_per_atom_in_ranges_from_the_fermi_level": {"−1.5 to 0 eV": 0.92, "−0.3 to 0 eV": 0.6, "0 to 0.3 eV": 0.66, "0 to 1.5 eV": 0.99}, "shares_at_the_fermi_level_percent": {"Y 4d": 74, "Ga 4p": 10, "Ag 4d": 2, "Ga 4s": 1, "the rest": 13}, "states_at_the_fermi_level_per_eV_per_atom_of_its_element": {"Y 4d": 0.6, "Ag 4d": 0.084, "Ga 4s": 0.017, "Ga 4p": 0.25}}, "ground_state": {"method": "r²SCAN", "program": "our DFT code", "energy_above_hull_meV_per_atom": 22, "magnetic_order": "none"}, "notes_on_the_results": {"notes": ["Within 1.5 eV of the Fermi level the density of states, per eV and atom and averaged over about 0.1 eV, is highest (1.50) at −0.55 eV. It stays above half of that from −1.03 to −0.23 eV. Within 1.5 eV of the Fermi level it is lowest (0.45) at −0.10 eV."]}, "run_times": {"this_property": ["Our DFT code, r²SCAN single point with density of states (18 atoms, 5×5×5 k-mesh, 10×10×10 k-mesh for the density of states): 77 s on 16 vCPUs (AMD EPYC)."]}}